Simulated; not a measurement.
{"series": "A free film of monoclinic (P2₁/c) ZrO2 with (001) faces, at its crystal's own lattice, with 2 × (O replaced by 2 F) on each face of the cell", "what_changes": "the thickness", "about": "These values are gathered from the members' own records, and the series may have further members that aren't given here. A pair of members is compared in the methods that have both. The methods disagree on it if two put it in opposite orders, each by more than any stated margin, and it's otherwise too close to tell if one is within that margin. Signs are counted likewise. A percentage is null where the mean size is within the margin. Agreement between methods doesn't show that they're right.", "quantities": [{"quantity": "the mean surface energy of its two faces, against free HF and H2O at 0 K, in J/m²", "methods_and_checks": ["Single points, in VASP unless another code is named, on r²SCAN+rVV10 structures that the learned potential PET-MAD searched, at 0 K with static nuclei. One-shot HSE06 is HSE06's energy and levels on r²SCAN+rVV10's orbitals, without self-consistency. It hasn't been checked against measurements. A search with twice the effort, from another seed, found a lower form, by over 0.02 J/m², in 3 of 34 films with an ending or moved ions that keep their phase. The largest gain was 0.09 J/m², or 8% of their mean surface energy. The records give the forms so found, but a film with no such start may have missed as much."], "members": [{"member": "2 layers", "note": "The bare film that its change counts from is only metastable, 0.43 J/m² over one that has left the phase, in r²SCAN+rVV10.", "r²SCAN+rVV10": -1.002, "r²SCAN": -1.121, "PBEsol": -0.931, "LDA": -1.051, "one-shot HSE06": -0.996, "HSE06": -1.002}, {"member": "4 layers", "r²SCAN+rVV10": -0.977, "r²SCAN": -1.1, "PBEsol": -0.913, "LDA": -1.04, "one-shot HSE06": -0.969, "HSE06": -0.975}, {"member": "6 layers", "r²SCAN+rVV10": -0.972, "r²SCAN": -1.098, "PBEsol": -0.912, "LDA": -1.038, "one-shot HSE06": -0.968, "HSE06": -0.974}, {"member": "8 layers", "r²SCAN+rVV10": -0.971, "r²SCAN": -1.098, "PBEsol": -0.914, "LDA": -1.041, "one-shot HSE06": -0.97, "HSE06": -0.975}], "agreement": {"margin": 0.02, "all methods": {"on_each_member's_sign": {"agree": 4, "disagree": 0}, "on_each_pair's_order": {"agree": 0, "disagree": 0, "too_close_to_tell": 6}}, "r²SCAN against r²SCAN+rVV10": {"on_each_member's_sign": {"agree": 4, "disagree": 0}, "on_each_pair's_order": {"agree": 3, "disagree": 0, "too_close_to_tell": 3}, "mean_difference": -0.124, "mean_absolute_difference_as_percent_of_the_mean_size": 12.6, "mean_absolute_difference_in_changes_between_members_as_percent_of_their_mean_size": null}, "PBEsol against r²SCAN+rVV10": {"on_each_member's_sign": {"agree": 4, "disagree": 0}, "on_each_pair's_order": {"agree": 0, "disagree": 0, "too_close_to_tell": 6}, "mean_difference": 0.063, "mean_absolute_difference_as_percent_of_the_mean_size": 6.4, "mean_absolute_difference_in_changes_between_members_as_percent_of_their_mean_size": null}, "LDA against r²SCAN+rVV10": {"on_each_member's_sign": {"agree": 4, "disagree": 0}, "on_each_pair's_order": {"agree": 0, "disagree": 0, "too_close_to_tell": 6}, "mean_difference": -0.062, "mean_absolute_difference_as_percent_of_the_mean_size": 6.3, "mean_absolute_difference_in_changes_between_members_as_percent_of_their_mean_size": null}, "one-shot HSE06 against r²SCAN+rVV10": {"on_each_member's_sign": {"agree": 4, "disagree": 0}, "on_each_pair's_order": {"agree": 3, "disagree": 0, "too_close_to_tell": 3}, "mean_difference": 0.00475, "mean_absolute_difference_as_percent_of_the_mean_size": 0.5, "mean_absolute_difference_in_changes_between_members_as_percent_of_their_mean_size": null}, "HSE06 against r²SCAN+rVV10": {"on_each_member's_sign": {"agree": 4, "disagree": 0}, "on_each_pair's_order": {"agree": 3, "disagree": 0, "too_close_to_tell": 3}, "mean_difference": -0.001, "mean_absolute_difference_as_percent_of_the_mean_size": 0.2, "mean_absolute_difference_in_changes_between_members_as_percent_of_their_mean_size": null}}}, {"quantity": "the film's energy over the compound's usual crystal, against free HF and H2O at 0 K, in meV per cation", "methods_and_checks": ["Single points, in VASP unless another code is named, on r²SCAN+rVV10 structures that the learned potential PET-MAD searched, at 0 K with static nuclei. One-shot HSE06 is HSE06's energy and levels on r²SCAN+rVV10's orbitals, without self-consistency. It hasn't been checked against measurements. A search with twice the effort, from another seed, found a lower form, by over 0.02 J/m², in 3 of 34 films with an ending or moved ions that keep their phase. The largest gain was 0.09 J/m², or 8% of their mean surface energy. The records give the forms so found, but a film with no such start may have missed as much."], "members": [{"member": "2 layers", "note": "The bare film that its change counts from is only metastable, 0.43 J/m² over one that has left the phase, in r²SCAN+rVV10.", "r²SCAN+rVV10": -839.2, "r²SCAN": -938.9, "PBEsol": -780.1, "LDA": -880.8, "one-shot HSE06": -834.8, "HSE06": -839.6}, {"member": "4 layers", "r²SCAN+rVV10": -409.2, "r²SCAN": -460.7, "PBEsol": -382.6, "LDA": -435.7, "one-shot HSE06": -406.0, "HSE06": -408.3}, {"member": "6 layers", "r²SCAN+rVV10": -271.3, "r²SCAN": -306.6, "PBEsol": -254.8, "LDA": -289.9, "one-shot HSE06": -270.5, "HSE06": -271.9}, {"member": "8 layers", "r²SCAN+rVV10": -203.4, "r²SCAN": -229.9, "PBEsol": -191.4, "LDA": -218.0, "one-shot HSE06": -203.2, "HSE06": -204.3}], "agreement": {"margin": 3.0, "all methods": {"on_each_member's_sign": {"agree": 4, "disagree": 0}, "on_each_pair's_order": {"agree": 6, "disagree": 0}}, "r²SCAN against r²SCAN+rVV10": {"on_each_member's_sign": {"agree": 4, "disagree": 0}, "on_each_pair's_order": {"agree": 6, "disagree": 0}, "mean_difference": -53.2, "mean_absolute_difference_as_percent_of_the_mean_size": 12.4, "mean_absolute_difference_in_changes_between_members_as_percent_of_their_mean_size": 11.5}, "PBEsol against r²SCAN+rVV10": {"on_each_member's_sign": {"agree": 4, "disagree": 0}, "on_each_pair's_order": {"agree": 6, "disagree": 0}, "mean_difference": 28.5, "mean_absolute_difference_as_percent_of_the_mean_size": 6.6, "mean_absolute_difference_in_changes_between_members_as_percent_of_their_mean_size": 7.4}, "LDA against r²SCAN+rVV10": {"on_each_member's_sign": {"agree": 4, "disagree": 0}, "on_each_pair's_order": {"agree": 6, "disagree": 0}, "mean_difference": -25.3, "mean_absolute_difference_as_percent_of_the_mean_size": 5.9, "mean_absolute_difference_in_changes_between_members_as_percent_of_their_mean_size": 4.3}, "one-shot HSE06 against r²SCAN+rVV10": {"on_each_member's_sign": {"agree": 4, "disagree": 0}, "on_each_pair's_order": {"agree": 6, "disagree": 0}, "mean_difference": 2.15, "mean_absolute_difference_as_percent_of_the_mean_size": 0.5, "mean_absolute_difference_in_changes_between_members_as_percent_of_their_mean_size": 0.7}, "HSE06 against r²SCAN+rVV10": {"on_each_member's_sign": {"agree": 4, "disagree": 0}, "on_each_pair's_order": {"agree": 6, "disagree": 0}, "mean_difference": -0.25, "mean_absolute_difference_as_percent_of_the_mean_size": 0.2, "mean_absolute_difference_in_changes_between_members_as_percent_of_their_mean_size": 0.3}}}, {"quantity": "the film's gap, in eV", "methods_and_checks": ["Single points, in VASP unless another code is named, on r²SCAN+rVV10 structures that the learned potential PET-MAD searched, at 0 K with static nuclei. One-shot HSE06 is HSE06's energy and levels on r²SCAN+rVV10's orbitals, without self-consistency. The crystals' ionisation energies in HSE06, one-shot or self-consistent, against 9 from photoemission on oxides and GaN: 7% off on average (our mark is 10%), and 3 are too large in size; the changes between them are 71% off (mark 50%), and 24 of 27 go the right way. This missed our marks. A search with twice the effort, from another seed, found a lower form, by over 0.02 J/m², in 3 of 34 films with an ending or moved ions that keep their phase. The largest gain was 0.09 J/m², or 8% of their mean surface energy. The records give the forms so found, but a film with no such start may have missed as much. One-shot gaps are wider than self-consistent ones by 10% in TiO2, 32% in CeO2, and within 5% of them in our other compounds that had both."], "members": [{"member": "2 layers", "note": "The bare film that its change counts from is only metastable, 0.43 J/m² over one that has left the phase, in r²SCAN+rVV10.", "r²SCAN+rVV10": 4.99, "one-shot HSE06": 6.29, "HSE06": 6.2}, {"member": "4 layers", "r²SCAN+rVV10": 4.47, "one-shot HSE06": 5.7, "HSE06": 5.6}, {"member": "6 layers", "r²SCAN+rVV10": 4.3, "one-shot HSE06": 5.5, "HSE06": 5.41}, {"member": "8 layers", "r²SCAN+rVV10": 4.24, "one-shot HSE06": 5.42, "HSE06": 5.33}], "agreement": {"margin": 0.05, "all methods": {"on_each_member's_sign": {"agree": 4, "disagree": 0}, "on_each_pair's_order": {"agree": 6, "disagree": 0}}, "one-shot HSE06 against r²SCAN+rVV10": {"on_each_member's_sign": {"agree": 4, "disagree": 0}, "on_each_pair's_order": {"agree": 6, "disagree": 0}, "mean_difference": 1.23, "mean_absolute_difference_as_percent_of_the_mean_size": 27.3, "mean_absolute_difference_in_changes_between_members_as_percent_of_their_mean_size": 16.1}, "HSE06 against r²SCAN+rVV10": {"on_each_member's_sign": {"agree": 4, "disagree": 0}, "on_each_pair's_order": {"agree": 6, "disagree": 0}, "mean_difference": 1.14, "mean_absolute_difference_as_percent_of_the_mean_size": 25.2, "mean_absolute_difference_in_changes_between_members_as_percent_of_their_mean_size": 15.7}}}, {"quantity": "the crystal's ionisation energy through the film's faces, as their mean, in eV", "methods_and_checks": ["Single points, in VASP unless another code is named, on r²SCAN+rVV10 structures that the learned potential PET-MAD searched, at 0 K with static nuclei. One-shot HSE06 is HSE06's energy and levels on r²SCAN+rVV10's orbitals, without self-consistency. The crystals' ionisation energies in HSE06, one-shot or self-consistent, against 9 from photoemission on oxides and GaN: 7% off on average (our mark is 10%), and 3 are too large in size; the changes between them are 71% off (mark 50%), and 24 of 27 go the right way. This missed our marks. A search with twice the effort, from another seed, found a lower form, by over 0.02 J/m², in 3 of 34 films with an ending or moved ions that keep their phase. The largest gain was 0.09 J/m², or 8% of their mean surface energy. The records give the forms so found, but a film with no such start may have missed as much. One-shot gaps are wider than self-consistent ones by 10% in TiO2, 32% in CeO2, and within 5% of them in our other compounds that had both."], "members": [{"member": "2 layers", "note": "The bare film that its change counts from is only metastable, 0.43 J/m² over one that has left the phase, in r²SCAN+rVV10.", "r²SCAN+rVV10": 9.71, "one-shot HSE06": 10.44, "HSE06": 10.57}, {"member": "4 layers", "r²SCAN+rVV10": 9.35, "one-shot HSE06": 10.08, "HSE06": 10.19}, {"member": "6 layers", "r²SCAN+rVV10": 9.33, "one-shot HSE06": 10.06, "HSE06": 10.17}, {"member": "8 layers", "r²SCAN+rVV10": 9.34, "one-shot HSE06": 10.07, "HSE06": 10.18}], "agreement": {"margin": 0.05, "all methods": {"on_each_member's_sign": {"agree": 4, "disagree": 0}, "on_each_pair's_order": {"agree": 3, "disagree": 0, "too_close_to_tell": 3}}, "one-shot HSE06 against r²SCAN+rVV10": {"on_each_member's_sign": {"agree": 4, "disagree": 0}, "on_each_pair's_order": {"agree": 3, "disagree": 0, "too_close_to_tell": 3}, "mean_difference": 0.73, "mean_absolute_difference_as_percent_of_the_mean_size": 7.7, "mean_absolute_difference_in_changes_between_members_as_percent_of_their_mean_size": 0.0}, "HSE06 against r²SCAN+rVV10": {"on_each_member's_sign": {"agree": 4, "disagree": 0}, "on_each_pair's_order": {"agree": 3, "disagree": 0, "too_close_to_tell": 3}, "mean_difference": 0.845, "mean_absolute_difference_as_percent_of_the_mean_size": 9.0, "mean_absolute_difference_in_changes_between_members_as_percent_of_their_mean_size": 5.2}}}, {"quantity": "the energy of the change from the bare film, against free HF and H2O at 0 K, in eV for each (O replaced by 2 F)", "methods_and_checks": ["Single points, in VASP unless another code is named, on r²SCAN+rVV10 structures that the learned potential PET-MAD searched, at 0 K with static nuclei. One-shot HSE06 is HSE06's energy and levels on r²SCAN+rVV10's orbitals, without self-consistency. It hasn't been checked against measurements. A search with twice the effort, from another seed, found a lower form, by over 0.02 J/m², in 3 of 34 films with an ending or moved ions that keep their phase. The largest gain was 0.09 J/m², or 8% of their mean surface energy. The records give the forms so found, but a film with no such start may have missed as much."], "members": [{"member": "2 layers", "note": "The bare film that its change counts from is only metastable, 0.43 J/m² over one that has left the phase, in r²SCAN+rVV10.", "r²SCAN+rVV10": -2.533, "r²SCAN": -2.453, "PBEsol": -2.227, "LDA": -2.548, "one-shot HSE06": -2.257, "HSE06": -2.261}, {"member": "4 layers", "r²SCAN+rVV10": -2.32, "r²SCAN": -2.222, "PBEsol": -2.04, "LDA": -2.391, "one-shot HSE06": -2.026, "HSE06": -2.032}, {"member": "6 layers", "r²SCAN+rVV10": -2.343, "r²SCAN": -2.243, "PBEsol": -2.06, "LDA": -2.411, "one-shot HSE06": -2.048, "HSE06": -2.053}, {"member": "8 layers", "r²SCAN+rVV10": -2.349, "r²SCAN": -2.246, "PBEsol": -2.065, "LDA": -2.419, "one-shot HSE06": -2.052, "HSE06": -2.057}], "agreement": {"margin": 0.03, "all methods": {"on_each_member's_sign": {"agree": 4, "disagree": 0}, "on_each_pair's_order": {"agree": 3, "disagree": 0, "too_close_to_tell": 3}}, "r²SCAN against r²SCAN+rVV10": {"on_each_member's_sign": {"agree": 4, "disagree": 0}, "on_each_pair's_order": {"agree": 3, "disagree": 0, "too_close_to_tell": 3}, "mean_difference": 0.0953, "mean_absolute_difference_as_percent_of_the_mean_size": 4.0, "mean_absolute_difference_in_changes_between_members_as_percent_of_their_mean_size": 11.0}, "PBEsol against r²SCAN+rVV10": {"on_each_member's_sign": {"agree": 4, "disagree": 0}, "on_each_pair's_order": {"agree": 3, "disagree": 0, "too_close_to_tell": 3}, "mean_difference": 0.288, "mean_absolute_difference_as_percent_of_the_mean_size": 12.1, "mean_absolute_difference_in_changes_between_members_as_percent_of_their_mean_size": 12.2}, "LDA against r²SCAN+rVV10": {"on_each_member's_sign": {"agree": 4, "disagree": 0}, "on_each_pair's_order": {"agree": 3, "disagree": 0, "too_close_to_tell": 3}, "mean_difference": -0.056, "mean_absolute_difference_as_percent_of_the_mean_size": 2.3, "mean_absolute_difference_in_changes_between_members_as_percent_of_their_mean_size": 26.4}, "one-shot HSE06 against r²SCAN+rVV10": {"on_each_member's_sign": {"agree": 4, "disagree": 0}, "on_each_pair's_order": {"agree": 3, "disagree": 0, "too_close_to_tell": 3}, "mean_difference": 0.29, "mean_absolute_difference_as_percent_of_the_mean_size": 12.2, "mean_absolute_difference_in_changes_between_members_as_percent_of_their_mean_size": 9.9}, "HSE06 against r²SCAN+rVV10": {"on_each_member's_sign": {"agree": 4, "disagree": 0}, "on_each_pair's_order": {"agree": 3, "disagree": 0, "too_close_to_tell": 3}, "mean_difference": 0.285, "mean_absolute_difference_as_percent_of_the_mean_size": 12.0, "mean_absolute_difference_in_changes_between_members_as_percent_of_their_mean_size": 9.6}}}, {"quantity": "the mean surface stress, in N/m", "methods_and_checks": ["Single points, in VASP unless another code is named, on r²SCAN+rVV10 structures that the learned potential PET-MAD searched, at 0 K with static nuclei. One-shot HSE06 is HSE06's energy and levels on r²SCAN+rVV10's orbitals, without self-consistency. It hasn't been checked against measurements. A search with twice the effort, from another seed, found a lower form, by over 0.02 J/m², in 3 of 34 films with an ending or moved ions that keep their phase. The largest gain was 0.09 J/m², or 8% of their mean surface energy. The records give the forms so found, but a film with no such start may have missed as much."], "members": [{"member": "2 layers", "note": "The bare film that its change counts from is only metastable, 0.43 J/m² over one that has left the phase, in r²SCAN+rVV10.", "r²SCAN+rVV10": -0.3}, {"member": "4 layers", "r²SCAN+rVV10": -0.3}, {"member": "6 layers", "r²SCAN+rVV10": -0.38}, {"member": "8 layers", "r²SCAN+rVV10": -0.45}]}]}